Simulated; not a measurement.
{"film": "amorphous CaMgSi₂O₆", "guest": "Mg", "charge": "+2", "method": "Plane-wave PAW DFT in our DFT code, at Γ, in fixed periodic cells with one added atom of the guest. Many starts were proposed by a learned potential, and r²SCAN found every structure here, with a cutoff of 330 eV, coarse grids and a held total spin. Energies are single points at those structures, with a free spin and the program's search for lower electronic states, in r²SCAN, r²SCAN+rVV10 and PBEsol at 570 eV, and in HSE06 and DD-PBE0 at 510 eV. (The cutoffs are smooth, and the program's warnings quote their upper ends, 10% higher.) Another method may prefer another site, spin or path than r²SCAN's. DD-PBE0 is PBE0 with 1/ε∞ of exact exchange, here 0.38. A full shell with a wide gap was tested for a magnetic state only in r²SCAN. There is no spin–orbit coupling, and no thermal or zero-point term. A cell's highest filled and lowest empty Kohn–Sham levels are given where they lie at the guest, shifted for its images, which can put them outside the gap.", "cells": "The film is modelled by 6 periodic cells, with no surface, which were chosen from 8 for a low energy, a wide gap and few dangling bonds. First the learned potential PET-MAD-S 1.6 quenched them from the melt at a median rate of about 70 K/ps, with springs to keep hot anions from pairing. r²SCAN, in an earlier build of our DFT code, then aged each by keeping whichever of over 100 local disturbances lowered it, and r²SCAN+rVV10 relaxed it to zero stress. This record uses 2 of them.", "check_against_measurements": "This film and charge haven't been checked. In the method's main check, which it missed, singly charged ions' barriers in SiO₂ and As₂Se₃ were about a quarter too low. Six looser comparisons were from 56% too low to 31% too high, and four disputed or doubtful measurements were missed by factors of 2 to 9.", "known_errors": "Cells' barriers scatter by a median 21% of their mean. A missed chain leaves a barrier too high, and a missed site too low. Searched twice as hard from another seed, 11 barriers under 2.8 eV moved by a mean of 7% (37% at worst). Higher ones are usually too high: 11 moved by a mean of 12% (39% at worst), mostly downwards. The RPA, at r²SCAN's structures, differed from 113 full shells' barriers by a mean of 4%, and VASP's r²SCAN from 14 barriers by 1%. In cells four times as large, 9 barriers at charge +1 moved by a mean of 1.4%, and 3 other saddles weren't found again. Real films have rarer and deeper traps, and other defects, than a few small cells do.", "film_alone": {"atoms_in_a_cell": {"Ca": 11, "Mg": 11, "O": 66, "Si": 22}, "density_g_per_cm3": 2.88, "r²SCAN_permittivity_at_Γ_as_a_median_of_three_cells": {"static": 7.91, "optical": 2.63}, "gap_at_Γ_eV": {"r²SCAN": 4.8, "r²SCAN+rVV10": 4.7, "PBEsol": 4.13, "HSE06": 5.9, "DD-PBE0": 7.95}}, "definitions": "A cell's barrier is the highest top on the lowest chain of hops found that takes the guest from its lowest site to a site at least 10 Å away, and counts from the lowest site. The search, in r²SCAN, pulled the guest from the low sites in many directions, ran elastic bands between some of them, converged the saddles that mattered, and relaxed to both sides of each. The other methods were run only at the first site and r²SCAN's one or two highest tops, so they can miss their own highest. It's that atom's own barrier, with no field and no other defect. The charge is the whole cell's, and the barrier has no correction for its images. The film's strain energy is that of its atoms as they stand, with the guest taken away, over the untouched film. Its lasting change compares the last site with the first, each emptied and relaxed. Two of the film's atoms count as bonded up to 0.33 Å over their covalent radii's sum, unless both are Si, Ge, B or P and they share two or more N, O or C neighbours. A bond is listed as broken or made only if their distance also changes by over 0.5 Å, and a metal's contacts with metals, Si or Ge aren't listed.", "this_charge's_mean_energy_over_the_stablest_at_mid-gap_eV": {"r²SCAN": 0.0, "HSE06": 0.0}, "methods_spread_percent_of_r²SCAN's": 9, "methods_agree_on_the_cells'_order": false, "rates": {"about": "log₁₀ of the rate a second of such a move, from each method's mean barrier, with an assumed prefactor of 10¹³ a second, no field, and the film and the charge unchanged. An error of 0.2 eV is 1.5 powers of ten at 400 °C.", "100 °C": {"r²SCAN": -17.9, "r²SCAN+rVV10": -17.9, "PBEsol": -15.2, "HSE06": -17.4, "DD-PBE0": -17.4, "r²SCAN's_slowest_and_fastest_cells": [-18.7, -17.1]}, "400 °C": {"r²SCAN": -4.1, "r²SCAN+rVV10": -4.1, "PBEsol": -2.6, "HSE06": -3.8, "DD-PBE0": -3.8, "r²SCAN's_slowest_and_fastest_cells": [-4.6, -3.7]}}, "by_cell": {"cell 1": {"search": "153 pulls and 11 bands met 90 sites and 19 converged saddles, in 6,401 force calls, of which the last 4,176 gained little or nothing.", "r²SCAN": {"lowest_site": {"film's_bonds_changed": {"broken": {"Ca–O": 5, "Mg–O": 2}, "made": {"Ca–O": 4, "Mg–O": 1}}, "neighbours_Å": "O 1.98, O 2.01, O 2.02, O 2.13, O 2.37", "guest's_Bader_charge_e": 1.77, "cell's_moment_μB": 0, "film's_strain_energy_eV": 3.81}, "highest_top": {"distance_from_the_lowest_site_Å": 9.2, "film's_bonds_changed_since_then": {"broken": {"Ca–O": 6, "Mg–O": 2}, "made": {"Ca–O": 5, "Mg–O": 4}}, "guest's_Bader_charge_e": 1.76, "cell's_moment_μB": 0, "film's_strain_energy_eV": 4.62}, "hops": [{"guest_moves_Å": 3.0, "film's_largest_move_Å": 2.1, "lesser_sites_passed": 1}, {"guest_moves_Å": 3.6, "film's_largest_move_Å": 0.9, "lesser_sites_passed": 1}, {"neighbours_at_the_top_Å": "O 1.91, O 1.96, O 2.01, O 2.56", "guest_moves_Å": 1.7, "film's_largest_move_Å": 0.5}, {"neighbours_there_Å": "O 1.85, O 1.91, O 1.96, O 2.00", "guest_moves_Å": 2.0, "film's_largest_move_Å": 1.1, "lesser_sites_passed": 1}, {"neighbours_there_Å": "O 1.89, O 1.94, O 2.13, O 2.16", "guest_moves_Å": 1.7, "film's_largest_move_Å": 1.8, "lesser_sites_passed": 1}], "film's_bonds_changed_at_the_end": {"broken": {"Ca–O": 8, "Mg–O": 1}, "made": {"Ca–O": 6, "Mg–O": 2}}, "lasting_change_in_the_film_eV": 0.0}}}, "doubts": ["Some of these results are doubtful; see the notes after them."], "notes_on_the_results": {"doubts": ["In the single step over the highest top in cell 2, one of the film's atoms moves 1.8 Å, and the guest only 0.3 Å. That may be what frees the guest, or a lower chain may avoid it."]}, "run_times": ["further relaxations at one charge, in r²SCAN at the searches' cutoff, in our DFT code, 2 runs (111 atoms): 991 to 1,082 s each on 8 vCPUs (AMD EPYC, Intel Xeon).", "a stretch of the search for hops, in r²SCAN at the searches' cutoff, in our DFT code, 3 runs (111 atoms): 6,960 to 8,300 s each on 16 vCPUs (AMD EPYC, Intel Xeon).", "bands that could complete a lower chain, in r²SCAN at the searches' cutoff, in our DFT code, 2 runs (111 atoms): 31 to 32 s each on one H100.", "single points in r²SCAN, with the search for lower states, in our DFT code, 9 runs (110 to 111 atoms): 49 to 748 s each on 8 vCPUs (AMD EPYC, AMD EPYC 9755, Intel Xeon).", "single points in r²SCAN, then r²SCAN+rVV10, then PBEsol, with the search for lower states, in our DFT code, 6 runs (111 atoms): 58 to 529 s each on 8 vCPUs (AMD EPYC, AMD EPYC 9755, Intel Xeon).", "single points in HSE06, then DD-PBE0, with the search for lower states, in our DFT code, 6 runs (111 atoms): 14 to 26 s each on one H100.", "relaxations of the film with the guest taken out, in r²SCAN at the searches' cutoff, in our DFT code, 3 runs (110 atoms): 159 to 363 s each on 4 vCPUs (AMD EPYC, AMD EPYC 9755).", "a stretch of the search for hops, in r²SCAN at the searches' cutoff, in our DFT code, 4 runs (111 atoms): 316 to 1,601 s each on one H100.", "searches for saddles and their ends with a learned potential, and not DFT, 2 runs (111 atoms): 263 to 568 s each on one shared H100.", "saddles from proposed paths, in r²SCAN at the searches' cutoff, in our DFT code (111 atoms): 80 s on one H100."]}